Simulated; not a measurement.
{"formula": "AuSn", "space_group": "P2_1/m", "property": "plasma frequency and Fermi velocity", "method": {"name": "r²SCAN", "program": "The DFT code and BoltzTraP2 26.3.1", "known_error": "In our tests on 28 metals, its plasma frequencies missed the measured ones by 13% in the median and were mostly too high, most of all in the magnets Fe and FeSn, at 1.7 and 2.6 times the measured."}, "notes": ["BoltzTraP2 interpolated the bands from 1638 irreducible k-points. The sums over the Fermi surface are at 300 K, without spin–orbit coupling. The plasma frequency is Drude's, unscreened. All electrons are taken to have one mean free path λ, which isn't calculated. Correlations that make electrons heavier are left out."], "values": {"plasma_frequency_eV": 8.39, "rms_fermi_velocity_1e5_m_per_s": 12.2, "resistivity_times_mean_free_path_1e-16_ohm_m2": 8.89, "lowest_plasma_frequency_eV": 7.83, "highest_plasma_frequency_eV": 8.73, "resistivity_times_mean_free_path_along_best_axis_1e-16_ohm_m2": 8.26, "resistivity_times_mean_free_path_along_worst_axis_1e-16_ohm_m2": 9.74}, "structure": {"cell": {"a": 4.292, "b": 3.77, "c": 5.617, "beta": 103.13}, "sites": [["Au", "2e", 0.1748, 0.25, 0.2002], ["Sn", "2e", 0.3073, 0.25, 0.7134]], "relaxed_in": "r²SCAN", "starting_structure": "a calculated one from the Alexandria database"}, "ground_state": {"method": "r²SCAN", "program": "dft", "energy_above_hull_meV_per_atom": 34, "magnetic_order": "none"}, "notes_on_the_results": {"notes": ["The plasma frequency is 8.73 eV along b, 8.57 at 26° from a and 7.83 at 26° from the normal to the ab plane, with a root mean square of 8.39.", "The resistivity times λ is 8.26 × 10⁻¹⁶ Ω m² along b, 8.81 at 22° from a and 9.74 at 22° from the normal to the ab plane, with a harmonic mean of 8.89.", "The remaining notes are on the crystal's structure and ground state.", "The crystal lies 34 meV per atom above another structure of this formula, a measured one (COD 1510301) in space group P6_3/mmc."]}, "run_times": {"this_property": ["r²SCAN single point with band energies, 3 runs (4 atoms, 490 k-points): from 13 s (bands at 226 k-points) to 17 s (bands at 320 k-points) on 4 vCPUs (AMD EPYC), summing to 44 s.", "r²SCAN single point with band energies, 2 runs (4 atoms, 490 k-points): 12 s (bands at 1,638 k-points) and 25 s (bands at 630 k-points) on 16 vCPUs.", "BoltzTraP2, band interpolation and Boltzmann transport, 3 runs (4 atoms, 5 bands): from 10 s (630 irreducible k-points) to 16 s (1,638 irreducible k-points) on 4 vCPUs (Intel Xeon), summing to 40 s.", "Together these used 15 vCPU-minutes."]}}